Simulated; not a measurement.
{"formula": "Nb7Ni6", "space_group": "R-3m", "property": "magnetic moments under pressure", "method": {"name": "r²SCAN, from cells of slightly less and more volume with the shape and atoms relaxed, at 0 K", "program": "dft", "known_error": "In our tests of r²SCAN on three strongly magnetic metals, the net moment's fall with pressure was within 12% of the measured one in two of them, but three times too small in YFe₂, and in 29 crystals whose d ln m/d ln V was 1 or more, another meta-GGA found no magnetic order in half, and typically differed by a factor of two in the rest."}, "caution": "The crystal's structure or ground state is in some doubt; see the notes after the results.", "structure": {"cell": {"a": 4.903, "c": 26.81}, "sites": [["Nb", "3a", 0, 0, 0], ["Nb", "6c", 0, 0, 0.1642], ["Nb", "6c", 0, 0, 0.3468], ["Nb", "6c", 0, 0, 0.4513], ["Ni", "18h", 0.1637, 0.8363, 0.745]], "relaxed_in": "r²SCAN", "starting_structure": "a calculated one from the Materials Project"}, "values": {"log_moment_slope_with_log_volume": 11.2, "hydrostatic_bulk_modulus_GPa": 208}, "ground_state": {"method": "r²SCAN", "program": "dft", "energy_above_hull_meV_per_atom": 0, "magnetic_order": "ferromagnetic", "kind_of_order_is_decided_in_this_method": false}, "notes_on_the_results": {"notes": ["With 2% less and more volume (steps of 0.02 in ln V), and the shape and atoms relaxed, in the same magnetic order, the pressure changes by +4.32 and −3.98 GPa, which is a bulk modulus of 208 GPa. Each 1% of volume changes a by 0.34% and c by 0.33%.", "The integral of the spin density's size, which is 0.14 μB per atom, changes by −28.00% when squeezed and by +16.94% when stretched, so d ln m/d ln V is 11.23. The net moment changes by −0.355 and +0.205 μB per formula unit.", "The remaining notes are on the crystal's structure and ground state.", "The magnetic order is undecided, since the lowest states are too close to rank with confidence. DFT often gives a metal weak moments that the real one lacks, so this one's may not be real."]}, "run_times": {"this_property": ["r²SCAN relaxation in a fixed cell, 5 runs (13 atoms, 500 k-points, spin-polarised): from 76 s (2 steps) to 2.5 min (4 steps) on 16 vCPUs, summing to 9.6 min."]}}